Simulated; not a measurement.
{"formula": "Ta6GaSb", "space_group": "Pm-3", "property": "plasma frequency and Fermi velocity", "method": {"name": "r²SCAN", "program": "The DFT code and BoltzTraP2 26.3.1", "known_error": "In our tests on 28 metals, its plasma frequencies missed the measured ones by 13% in the median and were mostly too high, most of all in the magnets Fe and FeSn, at 1.7 and 2.6 times the measured."}, "notes": ["BoltzTraP2 interpolated the bands from 90 irreducible k-points. The sums over the Fermi surface are at 300 K, without spin–orbit coupling. The plasma frequency is Drude's, unscreened. All electrons are taken to have one mean free path λ, which isn't calculated. Correlations that make electrons heavier are left out."], "values": {"plasma_frequency_eV": 3.83, "rms_fermi_velocity_1e5_m_per_s": 2.63, "resistivity_times_mean_free_path_1e-16_ohm_m2": 10.5}, "structure": {"cell": {"a": 5.223}, "sites": [["Ta", "6f", 0.2487, 0, 0.5], ["Ga", "1a", 0, 0, 0], ["Sb", "1b", 0.5, 0.5, 0.5]], "relaxed_in": "r²SCAN", "starting_structure": "a calculated one, made by putting other elements into a structure from the Materials Project or the Crystallography Open Database and relaxing it with the learned potential PET-OMat"}, "ground_state": {"method": "r²SCAN", "program": "dft", "energy_above_hull_meV_per_atom": 76, "magnetic_order": "none"}, "notes_on_the_results": {"notes": ["On their own k-mesh, these sums have 1.45 states per eV and atom at the Fermi level."]}, "run_times": {"this_property": ["r²SCAN single point with band energies, 2 runs (8 atoms, 432 k-points): 15 s (bands at 38 k-points) and 20 s (bands at 90 k-points) on 4 vCPUs (Intel Xeon).", "r²SCAN single point with band energies (8 atoms, 432 k-points, bands at 320 k-points): 8 s on 16 vCPUs (AMD EPYC).", "BoltzTraP2, band interpolation and Boltzmann transport, 2 runs (8 atoms): 3 s (9 bands, 38 irreducible k-points) and 3 s (10 bands, 90 irreducible k-points) on 4 vCPUs (Intel Xeon).", "Together these used 4.9 vCPU-minutes."]}}